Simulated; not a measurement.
{"formula": "Ca2Cr(PO4)2·2H2O", "space_group": "P-1", "property": "electric field gradients and quadrupole couplings", "method": {"name": "r²SCAN+U (U = 1 eV on Cr)", "program": "dft", "known_error": "In our tests on 74 crystals, none a known magnet or with a U, 83 quadrupole couplings lay typically 10% from the measured ones, but small ones can be far off, and in four salts with nearly degenerate d orbitals Fe's Mössbauer splittings were mostly 1.6 to 3 times too large."}, "notes": ["The gradients are for atoms at rest. Vzz is the tensor's principal value of largest size. A coupling is the size of eQVzz/h, for the isotope's tabulated quadrupole moment Q (Stone, IAEA, INDC(NDS)-0833, 2021). A site's number counts its element's sites in the structure's order.", "The gradients are those of the magnetic state, whose order, uneven filling of the orbitals or slight distortion can give a site a gradient or an asymmetry that the structure's symmetry forbids. Where it makes a site's atoms differ, the largest is given. An NQR line leaves out the hyperfine field of that order, which would split it.", "Our tests had no ²H. Where water or a CH₃, NH₃ or NH₄ group turns, a measured coupling is an average, and can be far smaller.", "The remaining notes are on the crystal's structure and ground state.", "In our tests on oxides, the gap in r²SCAN with a U missed measured ones by 0.5 eV on average, and was about as often too wide as too narrow.", "r²SCAN+U can choose the wrong magnetic order, or give one to a crystal that really has none."], "caution": "Some of these results are doubtful; see the notes after them.", "values": {"sites": {"Ca": {"Vzz_1e21_V_per_m2": -1.69, "asymmetry": 0.88, "isotope": "43Ca", "quadrupole_coupling_size_MHz": 1.66, "highest_NQR_line_MHz": 0.327}, "Cr": {"Vzz_1e21_V_per_m2": -4.11, "asymmetry": 0.16, "isotope": "53Cr", "quadrupole_coupling_size_MHz": 14.9, "highest_NQR_line_MHz": 7.48}, "H1": {"Vzz_1e21_V_per_m2": 3.09, "asymmetry": 0.13, "isotope": "2H", "quadrupole_coupling_size_MHz": 0.214, "highest_NQR_line_MHz": 0.167}, "H2": {"Vzz_1e21_V_per_m2": 2.5, "asymmetry": 0.14, "isotope": "2H", "quadrupole_coupling_size_MHz": 0.173, "highest_NQR_line_MHz": 0.136}, "P": {"Vzz_1e21_V_per_m2": 1.87, "asymmetry": 0.56}, "O1": {"Vzz_1e21_V_per_m2": -12.4, "asymmetry": 0.61, "Vzz_axis": "at 87° to the line to its nearest atom, an H", "isotope": "17O", "quadrupole_coupling_size_MHz": 7.68, "highest_NQR_line_MHz": 2.17}, "O2": {"Vzz_1e21_V_per_m2": 8.12, "asymmetry": 0.16, "Vzz_axis": "towards a neighbouring P", "isotope": "17O", "quadrupole_coupling_size_MHz": 5.03, "highest_NQR_line_MHz": 1.5}, "O3": {"Vzz_1e21_V_per_m2": 8.15, "asymmetry": 0.27, "Vzz_axis": "towards a neighbouring P", "isotope": "17O", "quadrupole_coupling_size_MHz": 5.04, "highest_NQR_line_MHz": 1.49}, "O4": {"Vzz_1e21_V_per_m2": 8.57, "asymmetry": 0.54, "Vzz_axis": "towards a neighbouring P", "isotope": "17O", "quadrupole_coupling_size_MHz": 5.3, "highest_NQR_line_MHz": 1.51}, "O5": {"Vzz_1e21_V_per_m2": 8.66, "asymmetry": 0.23, "Vzz_axis": "towards a neighbouring P", "isotope": "17O", "quadrupole_coupling_size_MHz": 5.36, "highest_NQR_line_MHz": 1.59}}}, "structure": {"cell": {"a": 5.593, "b": 5.831, "c": 6.588, "alpha": 87.63, "beta": 74.4, "gamma": 69.23}, "sites": [["Ca", "2i", 0.327, 0.4016, 0.7656], ["Cr", "1a", 0, 0, 0], ["H", "2i", 0.0844, 0.7223, 0.3289], ["H", "2i", 0.1937, 0.0676, 0.5718], ["P", "2i", 0.3591, 0.2522, 0.2355], ["O", "2i", 0.0675, 0.1528, 0.7094], ["O", "2i", 0.1365, 0.3301, 0.1228], ["O", "2i", 0.3093, 0.4568, 0.4021], ["O", "2i", 0.3833, 0.0059, 0.3323], ["O", "2i", 0.3778, 0.7579, 0.9307]], "relaxed_in": "r²SCAN+U (U = 1 eV on Cr)", "starting_structure": "a calculated one from the Open Quantum Materials Database"}, "ground_state": {"method": "r²SCAN+U", "program": "dft", "energy_above_hull_meV_per_atom": 24, "magnetic_order": "ferromagnetic", "kind_of_order_is_decided_in_this_method": false}, "notes_on_the_results": {"notes": ["By Löwdin's projections, O1's p orbital along the axis of Vzz holds 1.90 electrons, and the two across it 1.58 each on average; O4's p orbital along the axis of Vzz holds 1.56 electrons, and the two across it 1.77 each on average; O5's p orbital along the axis of Vzz holds 1.57 electrons, and the two across it 1.78 each on average. These counts move charge from anions to cations, so they compare only between sites with like neighbours, and to about 0.03 electron. In our tests such counts followed large changes of a gradient, but not always those of about 10%.", "Where the asymmetry is near 1, Vzz's sign and axis say little.", "The remaining notes are on the crystal's structure and ground state.", "The magnetic order is undecided, since the lowest states are too close to rank with confidence.", "The electrons with a U may settle in several states, and this is the lowest that a search found in this cell."]}, "run_times": {"this_property": ["r²SCAN+U single point with electric field gradients (19 atoms, 288 k-points, spin-polarised): 64 s on 16 vCPUs (Intel Xeon).", "r²SCAN+U single point (19 atoms, 288 k-points, spin-polarised): 90 s on 16 vCPUs (Intel Xeon).", "Together these used 41 vCPU-minutes."]}}